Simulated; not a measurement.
{"formula": "Y6TeSe3S2", "space_group": "C2/m", "property": "Bader charges", "method": {"name": "r²SCAN, with Bader's analysis of the density", "program": "our DFT code", "known_error": "In our tests on over 100 crystals, our DFT code's and VASP's mean charges of an element differed by 0.01 e in the median, and by about 0.3 e at most, in perchlorates, where our DFT code's match a calculation with all the electrons."}, "notes": ["Sites are numbered by element in the order of the structure's list, and are given only where an element's atoms differ by 0.05 e or more.", "A Bader charge is not an oxidation state: in a salt it's usually smaller, and in an alloy it also counts how the atoms share the space.", "Our own script averages the atoms' charges, and gives any maximum of the density on a bond between two like atoms of a non-metal or metalloid to those atoms.", "Electrons between the atoms, as in an electride, count as an atom's unless the density has a maximum there.", "The values leave out spin–orbit coupling."], "values": {"mean_charges_e": {"Y": 1.68, "Te": -1.53, "Se": -1.6, "S": -1.86}, "charges_of_unlike_sites_e": {"Se1": -1.69, "Se2": -1.56}, "mean_basin_volumes_Å3": {"Y": 16.2, "Te": 37.1, "Se": 32.3, "S": 28.0}}, "structure": {"cell": {"a": 17.797, "b": 4.056, "c": 8.192, "beta": 103.64}, "sites": [["Y", "4i", 0.1716, 0, 0.5704], ["Y", "4i", 0.1746, 0, 0.1138], ["Y", "4i", 0.4877, 0, 0.7254], ["Te", "2a", 0, 0, 0], ["Se", "2c", 0, 0, 0.5], ["Se", "4i", 0.3384, 0, 0.1645], ["S", "4i", 0.3298, 0, 0.6609]], "relaxed_in": "r²SCAN", "starting_structure": "a calculated one from the Alexandria database"}, "ground_state": {"method": "r²SCAN", "program": "our DFT code", "energy_above_hull_meV_per_atom": 55, "magnetic_order": "none"}, "run_times": {"this_property": ["Our DFT code, r²SCAN single point with Bader charges (12 atoms, 288 k-points): 19 s on 16 vCPUs (AMD EPYC)."]}}